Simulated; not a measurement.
{"guest": "Ge", "face": "Ti₅Si₃(0001)", "about": "Ge in place of Ti, from the face inwards. That bears on whether it gathers at the face of a growing film of Ti5Si3, or is buried in it. The face was cut from the crystal with a = 7.44, c = 5.10 Å, with Si and Ti outermost. In r²SCAN+rVV10 a thinner clean slab has a lower magnetic state, which isn't used.", "method": "Plane-wave PAW DFT in VASP 6.6.1, with its usual datasets at 450 eV. rev-vdW-DF2 made the structures, from the proposals of the learned potential PET-MAD. RPBE, BEEF-vdW and r²SCAN+rVV10 are single points on those, with all lengths scaled to each one's own lattice. The face is an ideal one, in a small cell with no other defect, and energies are electronic unless they say otherwise. The slab is Ti28Si18, 12.8 Å thick with its lowest 16 atoms held, in a cell of 0.48 nm² by 26.3 Å. Its k-mesh is 3×3 for structures and 5×5 for energies, which are extrapolated from a Gaussian smearing of 0.2 eV, and have a dipole correction. The slab's runs have no spin, and each state was tested for a magnet from one start in rev-vdW-DF2. Against rev-vdW-DF2's, lengths are +1.1% in RPBE, +0.2% in BEEF-vdW, +0.0% in r²SCAN+rVV10. The guest is counted from solid Ge, and the atom that it replaces from solid Ti, which needn't be in equilibrium with this compound.", "search": "One Ti atom was replaced in each of 4 of its planes, which belong to 2 unlike sublattices. Energies are compared within each. At each site, PET-MAD relaxed 32 starts up to 1.5 Å off the site, and DFT the lowest one or two that stayed within 2.4 Å of it and left the other atoms on theirs. Any structure in which whole planes of the film had slid was set aside, even if lower, since these values are for the unfaulted film. The guest may be lower between the atoms, on top of the face, or where a neighbour has filled the site, none of which is sought here, and nor is any barrier.", "known_errors": ["Our check against measurements, mostly quoted ones, had only lone atoms in pure metals, with no halogen and only two on a lattice site. It added the interstitials' zero-point energies. For the deepest H's energy against the enthalpy of solution in the bulk, in 14 cases (H), rev-vdW-DF2 was off by a mean 0.11 eV (24% of their mean size), and by 21% in the changes between them, which met our mark. The first figure is 42% in RPBE, 52% in BEEF-vdW and 23% in r²SCAN+rVV10. For the face's state against the deepest, beside the enthalpy of segregation, in 15 cases (C, S, Si and H), rev-vdW-DF2 was off by a mean 0.29 eV (23% of their mean size), and by 56% in the changes between them, which missed our mark. The first figure is 25% in RPBE, 25% in BEEF-vdW and 30% in r²SCAN+rVV10. Those on a lattice site were off by 0.70 eV (50%) and 0.75 eV (79%), against measurements that we had marked beforehand as weak.", "In random samples, the differences between a case's states and tops moved by a mean 0.01 eV (1% of their mean size) and at most 0.10 eV, in 174 cases, with two more k-points each way in rev-vdW-DF2. Lone atoms' formation energies then moved by a mean 0.01 eV (1% of their mean size) and at most 0.14 eV, in 171 cases. The Bader charges' grid wasn't tested.", "Our DFT code, a second code with its own datasets, differed on the energies between states and tops by a mean 0.02 eV (1% of their mean size) and at most 0.14 eV, in 122 cases, and in r²SCAN+rVV10 by a mean 0.02 eV (1% of their mean size) and at most 0.15 eV, in 122 cases. It didn't repeat the formation energies.", "On lattice sites, a larger slab moved those differences in rev-vdW-DF2 by a mean 0.11 eV (13% of their mean size) and at most 0.53 eV, in 18 cases, and the formation energies by a mean 0.09 eV (5% of their mean size) and at most 0.59 eV, in 20 cases.", "Between the atoms, a larger slab moved those differences in rev-vdW-DF2 by a mean 0.08 eV (4% of their mean size) and at most 0.37 eV, in 9 cases, and the formation energies by a mean 0.05 eV (4% of their mean size) and at most 0.20 eV, in 9 cases.", "With three times the starts, on the same potential, 1 of 119 states and 1 of 15 tops were new or over 0.05 eV lower."], "sites": [{"site_under_the_outermost_atoms_Å": 0.2, "sublattice": "A", "the_guest_lies": "in the site", "formation_energy_eV": {"rev-vdW-DF2": 0.2, "RPBE": 0.34, "BEEF-vdW": 0.3, "r²SCAN+rVV10": 0.37, "range": "0.17 eV, 56% of their mean size", "signs": "agree"}, "energy_over_that_at_5.1_Å_eV": {"rev-vdW-DF2": -2.08, "RPBE": -2.07, "BEEF-vdW": -2.2, "r²SCAN+rVV10": -2.2, "range": "0.13 eV, 6% of their mean size", "signs": "agree"}, "in_rev-vdW-DF2": {"move_off_the_site_Å": 0.31, "height_over_the_clean_face's_outermost_atoms_Å": -0.33, "nearest_neighbours_Å": {"Ti": [2.76, 2.76, 2.94, 2.94, 2.94, 2.94], "Si": [2.76, 2.77, 2.77, 3.32]}, "bader_charge_e": -0.65, "largest_move_of_a_film_atom_Å": 0.36, "it_and_its_neighbours_Å": "Ge 0.00 0.00 -0.33; Ti -2.28 -1.54 -0.20; Ti -2.28 1.54 -0.19; Si 1.32 0.00 -2.75; Si -0.05 -2.76 -0.20; Si -0.05 2.77 -0.20; Ti -0.72 -1.61 -2.68; Ti -0.72 1.61 -2.68; Ti 2.13 -1.87 -1.10; Ti 2.13 1.87 -1.10; Si 3.29 0.00 0.15"}}, {"site_under_the_outermost_atoms_Å": 1.1, "sublattice": "B", "the_guest_lies": "in the site", "formation_energy_eV": {"rev-vdW-DF2": 1.9, "RPBE": 1.97, "BEEF-vdW": 2.01, "r²SCAN+rVV10": 2.2, "range": "0.30 eV, 15% of their mean size", "signs": "agree"}, "energy_over_that_at_3.8_Å_eV": {"rev-vdW-DF2": -0.09, "RPBE": -0.07, "BEEF-vdW": -0.08, "r²SCAN+rVV10": -0.04, "range": "0.05 eV, of values near zero", "signs": "agree"}, "in_rev-vdW-DF2": {"move_off_the_site_Å": 0.34, "height_over_the_clean_face's_outermost_atoms_Å": -0.79, "nearest_neighbours_Å": {"Si": [2.5, 2.51, 2.51, 2.99, 2.99, 2.99], "Ti": [2.91, 2.94, 2.94, 2.94]}, "bader_charge_e": -0.33, "largest_move_of_a_film_atom_Å": 0.14, "it_and_its_neighbours_Å": "Ge 0.00 0.00 -0.79; Si 1.52 -1.81 0.04; Si 0.81 2.22 0.04; Si -2.33 -0.41 0.04; Ti 0.00 0.00 -3.71; Ti 2.83 0.58 -0.26; Ti -0.91 -2.74 -0.26; Ti -1.92 2.16 -0.26; Si 2.31 -0.42 -2.64; Si -1.52 -1.79 -2.64; Si -0.80 2.22 -2.64"}}, {"site_under_the_outermost_atoms_Å": 3.8, "sublattice": "B", "the_guest_lies": "in the site", "formation_energy_eV": {"rev-vdW-DF2": 2.0, "RPBE": 2.04, "BEEF-vdW": 2.09, "r²SCAN+rVV10": 2.23, "range": "0.23 eV, 11% of their mean size", "signs": "agree"}, "in_rev-vdW-DF2": {"move_off_the_site_Å": 0.04, "height_over_the_clean_face's_outermost_atoms_Å": -3.81, "nearest_neighbours_Å": {"Ti": [2.51, 2.59], "Si": [2.65, 2.65, 2.65, 2.72, 2.72, 2.72]}, "bader_charge_e": -0.41, "largest_move_of_a_film_atom_Å": 0.09, "it_and_its_neighbours_Å": "Ge 0.00 0.00 -3.81; Ti 0.00 0.00 -6.32; Ti 0.00 0.00 -1.22; Si 2.31 -0.44 -2.57; Si -0.77 2.22 -2.57; Si -1.54 -1.78 -2.57; Si -2.32 -0.40 -5.18; Si 1.50 -1.81 -5.18; Si 0.82 2.21 -5.18"}}, {"site_under_the_outermost_atoms_Å": 5.1, "sublattice": "A", "the_guest_lies": "beside or over the vacancy, rather than in it", "formation_energy_eV": {"rev-vdW-DF2": 2.28, "RPBE": 2.41, "BEEF-vdW": 2.51, "r²SCAN+rVV10": 2.57, "range": "0.29 eV, 12% of their mean size", "signs": "agree"}, "in_rev-vdW-DF2": {"move_off_the_site_Å": 1.47, "height_over_the_clean_face's_outermost_atoms_Å": -4.25, "nearest_neighbours_Å": {"Ti": [2.53, 2.53, 2.56, 2.56, 2.83], "Si": [2.66, 2.66]}, "bader_charge_e": -0.88, "largest_move_of_a_film_atom_Å": 0.38, "it_and_its_neighbours_Å": "Ge 0.00 0.00 -4.25; Ti -1.65 -1.68 -5.17; Ti -1.65 1.68 -5.17; Ti 0.44 1.63 -2.32; Ti 0.44 -1.63 -2.32; Si 0.85 -2.40 -5.04; Si 0.85 2.40 -5.04; Ti -2.35 0.00 -2.66"}}], "doubts": ["Some of these results are doubtful; see the notes after them."], "notes_on_the_results": {"doubts": ["The state at 0.2 Å has a whole plane of the film shifted sideways by 0.3 Å, so its energy may depend on the slab's size."]}, "run_times": ["rev-vdW-DF2 single points on a crystal at several volumes in VASP, 3 runs (2 to 16 atoms): 539 to 1,258 s each on 16 vCPUs (AMD EPYC, Intel Xeon).", "RPBE single points on a crystal at several volumes in VASP, 3 runs (2 to 16 atoms): 40 to 595 s each on 16 vCPUs (AMD EPYC).", "BEEF-vdW single points on a crystal at several volumes in VASP, 3 runs (2 to 16 atoms): 414 to 1,285 s each on 16 vCPUs (AMD EPYC, Intel Xeon).", "r²SCAN+rVV10 single points on a crystal at several volumes in VASP, 3 runs (2 to 16 atoms): 160 to 1,272 s each on 16 vCPUs (AMD EPYC, Intel Xeon).", "a search with the learned potential PET-MAD, 5 runs (46 atoms): 35 to 57 s each on 16 vCPUs (AMD EPYC).", "rev-vdW-DF2 relaxation of a slab in VASP, with the learned potential PET-MAD choosing the steps, 8 runs (46 atoms): 838 to 2,107 s each on 16 vCPUs (AMD EPYC, Intel Xeon).", "rev-vdW-DF2 single point on a slab in VASP, with Bader's charges by critic2, 7 runs (46 atoms): 1,152 to 3,370 s each on 16 vCPUs (AMD EPYC, Intel Xeon).", "RPBE, BEEF-vdW and r²SCAN+rVV10 single points on a slab in VASP, 5 runs (46 atoms): 3,816 to 16,225 s each on 16 vCPUs (AMD EPYC, Intel Xeon).", "rev-vdW-DF2 test for spin in VASP, 5 runs (46 atoms): 6,004 to 10,231 s each on 16 vCPUs (AMD EPYC, Intel Xeon)."]}